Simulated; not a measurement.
{"formula": "LuCdSn", "space_group": "I4/mmm", "property": "Bader charges", "method": {"name": "r²SCAN, with Bader's analysis of the density", "program": "our DFT code", "known_error": "In our tests on over 100 crystals, our DFT code's and VASP's mean charges of an element differed by 0.01 e in the median, and by about 0.3 e at most, in perchlorates, where our DFT code's match a calculation with all the electrons."}, "notes": ["A Bader charge is not an oxidation state: in a salt it's usually smaller, and in an alloy it also counts how the atoms share the space.", "Our own script averages the atoms' charges, and gives any maximum of the density on a bond between two like atoms of a non-metal or metalloid to those atoms.", "Electrons between the atoms, as in an electride, count as an atom's unless the density has a maximum there.", "The values leave out spin–orbit coupling."], "structure": {"cell": {"a": 4.312, "c": 15.634}, "sites": [["Lu", "4e", 0, 0, 0.1631], ["Cd", "4c", 0, 0.5, 0], ["Sn", "4e", 0, 0, 0.3564]], "relaxed_in": "r²SCAN", "starting_structure": "a calculated one, made by putting other elements into a structure from the Materials Project or the Crystallography Open Database and relaxing it with the learned potential PET-OMat"}, "values": {"mean_charges_e": {"Lu": 1.51, "Cd": -0.18, "Sn": -1.33}, "mean_basin_volumes_Å3": {"Lu": 17.2, "Cd": 22.0, "Sn": 33.5}}, "ground_state": {"method": "r²SCAN", "program": "our DFT code", "energy_above_hull_meV_per_atom": 1, "magnetic_order": "none"}, "run_times": {"this_property": ["Our DFT code, r²SCAN single point with Bader charges (6 atoms, 576 k-points): 31 s on 4 vCPUs (Intel Xeon)."]}}